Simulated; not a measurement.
{"formula": "Y6C2S", "space_group": "C2/m", "property": "Bader charges", "method": {"name": "r²SCAN, with Bader's analysis of the density", "program": "our DFT code", "known_error": "In our tests on over 100 crystals, our DFT code's and VASP's mean charges of an element differed by 0.01 e in the median, and by about 0.3 e at most, in perchlorates, where our DFT code's match a calculation with all the electrons."}, "notes": ["Sites are numbered by element in the order of the structure's list, and are given only where an element's atoms differ by 0.05 e or more.", "A Bader charge is not an oxidation state: in a salt it's usually smaller, and in an alloy it also counts how the atoms share the space.", "Our own script averages the atoms' charges, and gives any maximum of the density on a bond between two like atoms of a non-metal or metalloid to those atoms.", "Electrons between the atoms, as in an electride, count as an atom's unless the density has a maximum there."], "structure": {"cell": {"a": 15.976, "b": 3.688, "c": 7.58, "beta": 103.38}, "sites": [["Y", "4i", 0.1704, 0, 0.5627], ["Y", "4i", 0.1733, 0, 0.117], ["Y", "4i", 0.4902, 0, 0.7366], ["C", "4i", 0.3324, 0, 0.6647], ["S", "2a", 0, 0, 0]], "relaxed_in": "r²SCAN", "starting_structure": "a calculated one from the Alexandria database"}, "values": {"mean_charges_e": {"Y": 1.2, "C": -2.45, "S": -1.79}, "charges_of_unlike_sites_e": {"Y1": 1.46, "Y2": 0.92, "Y3": 1.23}, "mean_basin_volumes_Å3": {"Y": 23.3, "C": 21.9, "S": 27.0}, "electrons_outside_the_atoms_per_formula_unit": 0.55}, "ground_state": {"method": "r²SCAN", "program": "our DFT code", "energy_above_hull_meV_per_atom": 50, "magnetic_order": "none"}, "notes_on_the_results": {"notes": ["The density has maxima away from the nuclei, whose 0.55 electrons per formula unit belong to no atom.", "The basins leave out 3% of the cell, where the density is under 0.001 electrons per bohr³ or belongs to no atom."]}, "run_times": {"this_property": ["Our DFT code, r²SCAN single point with Bader charges (9 atoms, 450 k-points): 11 s on 16 vCPUs (AMD EPYC)."]}}